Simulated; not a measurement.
{"formula": "Na3CdSbSe4", "space_group": "P2_1/c", "property": "relaxed structure and formation energy", "method": {"name": "r²SCAN+rVV10", "program": "dft"}, "notes": ["A learned potential took the relaxation's first steps, and DFT finished it. No distortion of lower symmetry was looked for, except any that an order of spins or orbitals brings, so the crystal may be unstable against one.", "The values with spin–orbit coupling rest on a further run, with no atom moved. All the others leave it out.", "The hull is built from a list of measured and predicted phases of these elements, in the same method. Most of those were relaxed by a learned potential and then loosely by DFT, which in a few left the potential's cell as it was.", "A label such as Na1 counts that element's sites, in the structure's order.", "The formation energy is relative to bcc Na, hcp Cd, rhombohedral Sb and trigonal Se.", "Our list of phases has no other structure of this formula, so none was compared.", "The gap in r²SCAN+rVV10 is typically 20 to 30% too narrow, by our tests."], "structure": {"cell": {"a": 7.293, "b": 15.947, "c": 8.28, "beta": 106.6}, "sites": [["Na", "4e", 0.1334, 0.155, 0.2788], ["Na", "4e", 0.2561, 0.564, 0.0638], ["Na", "4e", 0.2703, 0.5635, 0.5702], ["Cd", "4e", 0.3547, 0.7459, 0.8421], ["Sb", "4e", 0.2154, 0.148, 0.8024], ["Se", "4e", 0.0162, 0.0161, 0.757], ["Se", "4e", 0.1198, 0.7473, 0.0332], ["Se", "4e", 0.4277, 0.1087, 0.6055], ["Se", "4e", 0.4338, 0.1138, 0.1061]], "relaxed_in": "r²SCAN+rVV10", "before_relaxation": {"source": "a measured one from the Crystallography Open Database", "space_group": "P2_1/c", "cell": {"a": 7.353, "b": 16.105, "c": 8.32, "beta": 106.48}, "sites": [["Na", "4e", 0.1469, 0.1536, 0.2843], ["Na", "4e", 0.2582, 0.5633, 0.0626], ["Na", "4e", 0.2716, 0.5625, 0.5709], ["Cd", "4e", 0.3584, 0.7461, 0.8425], ["Sb", "4e", 0.2129, 0.1478, 0.8015], ["Se", "4e", 0.017, 0.0165, 0.7569], ["Se", "4e", 0.1293, 0.7466, 0.0355], ["Se", "4e", 0.4238, 0.1102, 0.6071], ["Se", "4e", 0.4291, 0.1159, 0.1025]]}}, "values": {"formation_energy_eV_per_atom": -0.945, "energy_above_hull_meV_per_atom": 0, "cohesive_energy_eV_per_atom": 2.98, "band_gap_eV": 2.18, "gap_is_direct": false, "least_direct_gap_eV": 2.39, "density_g_per_cm3": 4.46, "volume_Å3_per_atom": 25.63, "magnetic_order": "none", "formation_energy_with_spin_orbit_eV_per_atom": -0.942, "band_gap_with_spin_orbit_eV": 2.14, "least_direct_gap_with_spin_orbit_eV": 2.3, "dimensions_of_bonding": 3, "is_polar": false, "nearest_neighbours_Å": {"Sb–Se": 2.52, "Cd–Se": 2.64, "Na–Se": 2.92}, "neighbours": {"Na1": "5 Se at 2.92 to 3.13 Å and 1 Sb at 3.19 Å", "Na2 and Na3": "6 Se at 2.93 to 3.19 Å [NaSe₆ octahedron, angles 80 to 103°]", "Cd": "4 Se (2 at 2.64, 1 at 2.66 and 1 at 2.68 Å) [CdSe₄ tetrahedron, angles 103 to 112°]", "Sb": "3 Se (1 at 2.52 and 2 at 2.62 Å) and 1 Na at 3.19 Å [SbSe₃, with angles of 97, 98 and 104°]", "Se1": "1 Sb at 2.52 Å and 5 Na at 2.92 to 3.00 Å", "Se2": "2 Cd at 2.64 Å (103° apart) and 4 Na at 3.08 to 3.19 Å", "Se3 and Se4": "1 Sb at 2.62 Å, 1 Cd at 2.66 to 2.68 Å (Sb–Se–Cd 98°) and 4 Na at 3.00 to 3.11 Å"}, "shortest_distances_of_other_pairs_Å": {"Na–Cd": 3.61, "Na–Na": 3.74, "Cd–Sb": 3.98}, "lowest_mixture_of_other_formulas": [{"formula": "Na4Cd3Se5", "space_group": "Pnma", "share_of_atoms": 0.444, "formation_energy_eV_per_atom": -1.028, "structure_is_from": "the Materials Project"}, {"formula": "NaSbSe2", "space_group": "C2/c", "share_of_atoms": 0.296, "formation_energy_eV_per_atom": -0.751, "structure_is_by_analogy": true}, {"formula": "Na3SbSe3", "space_group": "P2_13", "share_of_atoms": 0.259, "formation_energy_eV_per_atom": -0.987, "structure_is_from": "the Materials Project"}], "energy_above_that_mixture_meV_per_atom": -9}, "measured": ["Measured at an unlisted temperature: a = 7.353 Å, b = 16.105 Å, c = 8.320 Å and β = 106.48° (Huang et al., New Journal of Chemistry, 2019; COD 7058105). The relaxed volume is 2.3% smaller. In the measured cell, the relaxed fractional coordinates put every atom within 0.10 Å of its measured place.", "Measured: volume 26.24 Å³/atom (293 K, diffraction)."], "notes_on_the_results": {"notes": ["Through its 5 Se, Na1 shares edges with 5 Na and 1 Cd, and corners with 6 Na (Na–Se–Na 111 to 179°), 4 Cd and 3 Sb. Through its 6 Se, Na2 shares edges with 8 Na, 2 Cd and 1 Sb, and corners with 4 Na (Na–Se–Na 130 to 170°), 1 Cd and 3 Sb. Through its 6 Se, Na3 shares edges with 7 Na, 2 Cd and 2 Sb, and corners with 6 Na (Na–Se–Na 130 to 179°), 1 Cd and 1 Sb. Through its 4 Se, Cd shares edges with 5 Na, and corners with 6 Na, 2 Cd (Cd–Se–Cd 103°) and 2 Sb. Through its 3 Se, Sb shares edges with 3 Na, and corners with 7 Na and 2 Cd.", "The relaxed crystal is itself among the listed phases, and the Materials Project or the COD lists a sample in its space group.", "No moments survive from a start with parallel spins.", "The band gap is indirect, from a point near k = (0.13, 0, −0.3) to the zone-boundary point k = (0.5, 0, 0). The least direct gap lies at a point near k = (0.35, 0.03, 0). Here k is in the reciprocal axes of the conventional cell."], "on_the_method": {"known_error": "On compounds with a large volume per atom in our tests, it missed measured formation enthalpies by 0.06 eV per atom and volumes by 1.7% on average. Its competing phases and elements may have used any of our builds. Put on one zero, their energies agreed within 0.13 meV per atom in nine of ten, but about one magnetic run in fifty ended in another state."}}, "run_times": {"relaxation_and_ground_state": ["The learned potential PET-MAD, first guess at the structure, which DFT may not use (36 atoms): 13 s on 4 vCPUs (AMD EPYC).", "r²SCAN+rVV10 single point, 2 runs (36 atoms): 15 s (12 k-points, spin-polarised) and 20 s (48 k-points) on 16 vCPUs (AMD EPYC).", "r²SCAN+rVV10 single point (36 atoms, 8 k-points): 28 s on 4 vCPUs (Intel Xeon).", "r²SCAN+rVV10 relaxation (36 atoms, 12 k-points, 6 steps): 20 s on 16 vCPUs (AMD EPYC).", "r²SCAN+rVV10 single point with band energies, 4 runs (36 atoms, 12 k-points): from 10 s (bands at 10 k-points) to 60 s (bands at 50 k-points) on 16 vCPUs, summing to 2.2 min.", "r²SCAN+rVV10+SOC single point with band energies (36 atoms, 8 k-points, bands at 15 k-points): 50 s on 16 vCPUs (AMD EPYC).", "Together these used 65 vCPU-minutes."]}}